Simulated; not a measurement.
{"formula": "K2Pt(CN)6", "space_group": "P-31m", "property": "electronic permittivity and Born charges", "method": {"name": "HSE06 perturbation theory, with the ions held, on the structure from r²SCAN", "program": "dft", "known_error": "In our tests of HSE06 on 19 crystals without moments, the electronic permittivity was typically 2% from the measured one, and at worst 35% too low."}, "notes": ["The indices and the reflectance, at normal incidence, hold well below the gap and above the vibrations, and the polarisability is by Clausius and Mossotti's relation. A single permittivity is a mean over directions, and the single index and the reflectance follow from the mean electronic permittivity. The principal indices are listed lowest first, and the birefringence is their spread.", "Tensors have x along a and y in the plane of a and b, and a Born tensor is that of the atom at its site's listed position, with a row for each direction of the field.", "The structure's stability wasn't tested in HSE06.", "The values leave out spin–orbit coupling.", "The remaining notes are on the crystal's structure and ground state.", "The gap in r²SCAN is typically 20 to 30% too narrow, by our tests."], "values": {"electronic_permittivity": 2.17, "refractive_index": 1.47, "principal_refractive_indices": [1.47, 1.47, 1.485], "birefringence": 0.015, "reflectance_below_the_gap": 0.037, "electronic_polarisability_Å3_per_formula_unit": 21.5, "electronic_permittivity_tensor": [[2.16, 0, 0], [0, 2.16, 0], [0, 0, 2.21]], "born_charges_e": [{"site": "K", "mean": 1.26, "tensor": [[1.26, 0, 0], [0, 1.26, 0], [0, 0, 1.27]]}, {"site": "Pt", "mean": 0.29, "tensor": [[0.28, 0, 0], [0, 0.28, 0], [0, 0, 0.31]]}, {"site": "C", "mean": 0.26, "tensor": [[0.24, 0, 0.02], [0, 0.27, 0], [0.02, 0, 0.27]]}, {"site": "N", "mean": -0.73, "tensor": [[-0.87, 0, 0.33], [0, -0.57, 0], [0.31, 0, -0.75]]}]}, "measured": ["Measured on K2Pt(CN)6 (phase not stated): refractive index 1.505 (single crystal, middle principal value)."], "structure": {"cell": {"a": 7.427, "c": 6.701}, "sites": [["K", "2c", "1/3", "2/3", 0], ["Pt", "1b", 0, 0, 0.5], ["C", "6k", 0.2204, 0, 0.3256], ["N", "6k", 0.3457, 0, 0.2233]], "relaxed_in": "r²SCAN", "starting_structure": "a measured one from the Crystallography Open Database"}, "ground_state": {"method": "r²SCAN", "program": "dft", "energy_above_hull_meV_per_atom": 193, "magnetic_order": "none"}, "run_times": {"this_property": ["HSE06 single point (15 atoms, 12 k-points): 14 s on 16 vCPUs (Intel Xeon).", "HSE06 DFPT permittivity and Born charges with their ground state (15 atoms, 12 k-points, further k-points of its own for the field's response): 46 s on 16 vCPUs (Intel Xeon).", "Together these used 16 vCPU-minutes."]}}